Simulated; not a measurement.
{"formula": "Li2AgHgF6", "space_group": "P1", "property": "magnetic ground state among collinear orders", "method": {"name": "r²SCAN", "program": "dft", "known_error": "On insulators without a U in our tests, it told rightly whether a magnet has a net moment or is an antiferromagnet in 124 of 135, missed measured ordered moments by 0.4 μB on average, and gave an order to 9 of 22 that really have none. Its competing phases and elements may have used any of our builds. Put on one zero, their energies agreed within 0.13 meV per atom in nine of ten, but about one magnetic run in fifty ended in another state."}, "notes": ["The moments are spins alone, and a site's is that within a sphere whose radius is about 0.4 of its atom's shortest bond.", "A label such as F3 counts that element's sites, in the structure's order.", "The values with spin–orbit coupling rest on a further run, with no atom moved and the spins started along c. All the others leave it out."], "caution": "Some of these results are doubtful; see the notes after them.", "structure": {"cell": {"a": 5.391, "b": 5.414, "c": 5.62, "alpha": 90.45, "beta": 115.27, "gamma": 117.75}, "sites": [["Li", "1a", 0, 0, 0], ["Li", "1a", 0.0146, 0.4403, 0.4978], ["Ag", "1a", 0.5508, 0.7402, 0.3304], ["Hg", "1a", 0.5427, 0.2395, 0.8253], ["F", "1a", 0.002, 0.29, 0.1845], ["F", "1a", 0.0563, 0.1834, 0.7134], ["F", "1a", 0.371, 0.9834, 0.1146], ["F", "1a", 0.4016, 0.7967, 0.6102], ["F", "1a", 0.747, 0.5166, 0.5777], ["F", "1a", 0.7499, 0.685, 0.1001]], "relaxed_in": "r²SCAN", "starting_structure": "a calculated one from the Alexandria database"}, "values": {"magnetic_order": "antiferromagnetic", "kind_of_order_is_decided_in_this_method": true, "net_moment_μB_per_formula_unit": 0.0, "site_moments_μB": {"Ag": [0.57, -0.57], "F3": [0.1, -0.1], "F4": [0.09, -0.09], "F5": [0.09, -0.09], "F6": [0.09, -0.09]}, "with_spin_orbit": {"sizes_of_spin_moments_μB": {"Ag": 0.56}}, "without_it_on_the_same_k_points": {"sizes_of_spin_moments_μB": {"Ag": 0.57}}, "list_of_orders": [{"order": "the ground state's order (spins opposed in none of the Ag–Ag pairs at 5.39 Å, all at 5.41 Å and all at 5.62 Å)", "energy_meV_per_magnetic_atom": -2.8}, {"order": "spins opposed in all of the Ag–Ag pairs at 5.39 Å, all at 5.41 Å and all at 5.62 Å", "energy_meV_per_magnetic_atom": -2.7}, {"order": "spins opposed in none of the Ag–Ag pairs at 5.39 Å, none at 5.41 Å and all at 5.62 Å", "energy_meV_per_magnetic_atom": -2.4}, {"order": "spins opposed in all of the Ag–Ag pairs at 5.39 Å, none at 5.41 Å and all at 5.62 Å", "energy_meV_per_magnetic_atom": -2.3}, {"order": "parallel spins", "energy_meV_per_magnetic_atom": 0}]}, "ground_state": {"method": "r²SCAN", "program": "dft", "energy_above_hull_meV_per_atom": 58}, "notes_on_the_results": {"notes": ["By their coarse meshes of k-points, the list's energies can be several meV off.", "Spins are parallel out to 5.39 Å, and opposed in all of the Ag–Ag pairs at 5.41 Å and in all at 5.58 Å. The spins form alternating (0 1 −1) layers, 3.9 Å apart.", "This is the lowest state found from nine collinear starts. The list's distances and energies, per Ag, are from rougher runs with fewer k-points, on the structure relaxed from parallel spins. With the full k-points, and relaxed only where that promised a gain, this state lies 2.8 meV per Ag below parallel spins. Relaxing this order promised next to no gain, so its structure is the one to which the parallel start relaxed. The list leaves out further states, from −1.3 up.", "Without a U, the gap in r²SCAN of a compound with moments on an open d shell can be several times too narrow."]}}